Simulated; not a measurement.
{"fragment": "SiBr4", "formula": "SiBr4", "face": "Mo₅Si₃(110)", "about": "Part of a network of reactions for the thermal atomic layer deposition of Mo5Si3 on itself. The slab was cut from the crystal at rev-vdW-DF2's lattice (a = 9.661, c = 4.905 Å), and is 6.8 Å thick, with its lowest 39% of atoms held and Si outermost. In rev-vdW-DF2 it had the lowest surface energy of 18 endings of 3 low-index faces that aren't polar, each in its smallest cell, at chemical potentials midway between those of the film's equilibria with its two neighbouring solids. In rev-vdW-DF2's tests of this slab with Cl, CO and an adatom, a finer k-mesh than the energies' moved an energy of adsorption by up to 0.01 eV (0.7%), a wider cell (where the site was the same) by 0.010 eV (0.5%), and more held layers by 0.11 eV (5.8%), where the percentages are of those energies' mean size.", "method": "Plane-wave PAW DFT. rev-vdW-DF2 made the structures and vibrations, from starts that learned potentials proposed, and r²SCAN+rVV10, optB88-vdW and RPBE are single points on those structures. optB88-vdW is close kin to rev-vdW-DF2, so their agreement shows little, and RPBE has no dispersion, so it binds large fragments too weakly. A star marks what is adsorbed. Each fragment is alone in its cell on a clean face, where a film that grows is crowded and rough. Energies are electronic, with no zero-point energy unless they say so. The slab is Mo30Si24, with its lowest 21 atoms held, in a cell of 1.01 nm² by 25 Å, with a dipole correction. Its k-mesh is 2×2 shifted for structures and 3×3 for energies, which are extrapolated from a Gaussian smearing of 0.2 eV. Each energy had a search for lower electronic states. rev-vdW-DF2's also tested for a magnet, and the other methods have spin only where it found one. Free molecules and solids were relaxed in rev-vdW-DF2 too, in cells and meshes of their own, and each method has one cutoff for them and the slab. Atoms count as bonded within 1.22 times the sum of their covalent radii plus 0.1 Å, and hollows of different stacking aren't told apart. Wavenumbers are with the slab held still, so by the reduced mass the stretch of a bond to one of its atoms is too low, by up to about half where that atom is much the lighter.", "search": "The learned potential PET-MAD relaxed 112 starts, which were made by bringing the free molecule down onto the face, so a form that lies behind a barrier isn't among them. It then tried 96 changes to the lowest. Another learned potential relaxed 144 more starts. DFT relaxed 5 of the proposed structures.", "known_errors": ["Against 9 binding energies of H, O and small molecules on Ru, Rh and Ir, derived from measurements, the mean absolute error was 0.33 eV (29% of the mean size) in rev-vdW-DF2, 0.49 (43%) in r²SCAN+rVV10, 0.33 (29%) in optB88-vdW and 0.29 (25%) in RPBE. In rev-vdW-DF2, all of them were too strong. RPBE's error is mostly that of NH₃ and two alkanes, which it binds too weakly or not at all. In rev-vdW-DF2, 7 differences between them of over 0.2 eV (0.61 on average) were 25% off, and 100% had the right sign. So rev-vdW-DF2 missed our pass mark (0.2 eV and 25%, with differences under 50% off and 85% right in sign). Trends between faces are barely tested. No measured case had a halogen, a precursor or a large ligand, or was on Mo or a compound.", "A random 75 early fragments were searched again, about three times as hard and from another seed. In rev-vdW-DF2 that found a state over 0.1 eV lower (3% of a mean formation energy) in 6 of them, by at most 0.8 eV. The larger ones among them had had about 50 to 65 starts on PET-MAD, where later ones have 112."], "adsorption_energy_eV": {"reaction": "SiBr4(g) → SiBr4*", "rev-vdW-DF2": -0.5, "r²SCAN+rVV10": -0.53, "optB88-vdW": -0.63, "RPBE": 0.28, "range": "0.91 eV, 188% of their mean size (0.13 eV without RPBE)", "signs": "differ, but only by RPBE's"}, "formation_energy_eV": {"reaction": "4 HBr(g) + SiH4(g) → SiBr4* + 4 H2(g)", "rev-vdW-DF2": -3.5, "r²SCAN+rVV10": -3.67, "optB88-vdW": -3.72, "RPBE": -2.35, "range": "1.37 eV, 41% of their mean size (0.22 eV without RPBE)", "signs": "agree"}, "desorption": {"about": "Whole, by detailed balance with an ideal gas, assuming that every collision sticks with no barrier, on 15 sites a nm². It may react sooner. The adsorbate's atoms vibrate harmonically on a rigid slab, with imaginary modes and those under 50 cm⁻¹ raised to that, which understates the entropy of what is loosely bound.", "°C": [200, 300, 400], "rev-vdW-DF2_zero_point_change_on_adsorbing_eV": 0.02, "free_energy_of_adsorption_at_10_Pa_eV": {"rev-vdW-DF2": [0.77, 1.02, 1.27], "r²SCAN+rVV10": [0.74, 0.99, 1.24], "optB88-vdW": [0.65, 0.9, 1.14]}, "log10_rate_constant_per_s": {"rev-vdW-DF2": [11.9, 12.6, 13.1], "r²SCAN+rVV10": [11.5, 12.3, 12.8], "optB88-vdW": [10.5, 11.5, 12.1], "range": [1.4, 1.1, 1.0]}, "unbound_at_this_structure_or_too_weakly_bound_for_a_rate_in": ["RPBE"]}, "in_rev-vdW-DF2": {"bonded": "no bond to the slab", "bonds_to_the_slab_Å": "none, and the nearest contact is 3.79 Å", "own_bonds_Å": {"Br1–Si2": 2.21, "Si2–Br3": 2.22, "Si2–Br4": 2.21, "Si2–Br5": 2.21}, "bader_charge_e": -0.05, "bader_charges_e": {"Br1": -0.63, "Si2": 2.48, "Br3": -0.64, "Br4": -0.64, "Br5": -0.62}, "work_function_eV": {"clean": 4.92, "with_it": 4.73}, "largest_move_of_a_slab_atom_Å": 0.01, "wavenumbers_cm-1": "8 10 12 15 19 26 80 81 123 125 126 228 450 455 472", "poses_and_their_eV_above_it_on_the_structures_mesh": [["Br to 2 Mo", 0.0], ["no bond to the slab", 0.0]], "structure_Å": "Br1 0.00 0.00 3.58; Si2 0.96 1.99 3.75; Br3 -0.28 3.48 2.66; Br4 2.97 1.91 2.83; Br5 1.12 2.56 5.88"}, "run_times": ["a search for a fragment's poses with the learned potential PET-MAD (59 atoms): 602 s on 16 vCPUs (Intel Xeon).", "relaxations with a learned potential, and not DFT (59 atoms): 11 s on one shared H100.", "rev-vdW-DF2 relaxation of a slab, 6 runs (54 to 59 atoms): 20 to 814 s each on 16 vCPUs (AMD EPYC, Intel Xeon).", "rev-vdW-DF2 single point on a slab, with a search for lower electronic states, 4 runs (54 to 59 atoms): 17 to 350 s each on 16 vCPUs (AMD EPYC, Intel Xeon).", "r²SCAN+rVV10 single point on a slab, with a search for lower electronic states, 2 runs (54 to 59 atoms): 51 to 102 s each on 16 vCPUs (AMD EPYC).", "optB88-vdW single point on a slab, with a search for lower electronic states, 2 runs (54 to 59 atoms): 38 to 41 s each on 16 vCPUs (AMD EPYC, Intel Xeon).", "RPBE single point on a slab, with a search for lower electronic states, 2 runs (54 to 59 atoms): 21 to 41 s each on 16 vCPUs (AMD EPYC, Intel Xeon).", "rev-vdW-DF2 force constants of an adsorbate by finite differences in the DFT code (59 atoms): 241 s on 16 vCPUs (AMD EPYC)."]}